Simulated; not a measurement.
{"material": "amorphous C₅₇H₄₃ at 1.752 g/cm³", "family": "covalent amorphous films", "design": {"base": "C", "second": "H", "second_percent": 43, "third": null, "third_percent": 0, "fourth": null, "fourth_percent": 0, "packing": 72}, "nominal_atomic_percent": {"C": 57.0, "H": 43.0}, "method": "One cell of this glass, which learned potentials quenched from the melt and DFT then relaxed. One cell's values scatter about the glass's. Springs hindered gas molecules from forming while it was hot, and where there is Si they also hinder any O from bonding to C or H. The density is an input. So fast a quench leaves far more dangling bonds than a real film has, and the composition may really crystallise or unmix. VASP then calculated the cells in r²SCAN+rVV10 at one k-point, without spin. A cell counts as relaxed if no force is over 0.15 eV/Å. A learned potential proposes how the ions follow a strain or a field, and directions in which it slides are pinned. That can leave one cell's modulus a fifth too high. The moduli are Voigt's averages, an upper bound. Neighbours are counted within 0.4 Å of the sum of their covalent radii but not across four-membered rings, and their means are over the atoms other than hydrogen. The mean bond length averages each kind of bond's median, and leaves out bonds to hydrogen. The formation energy is from the elements' crystals and molecules, whose runs had their own cutoff and k-meshes, with no correction. The electrons' responses are plain r²SCAN's. The spectrum is of independent electrons on a finer mesh, with the empty bands raised by HSE06's shift. The index is at 633 nm, from ε∞ in a finite field, with that spectrum's dispersion. A defect's absorption can pull a cell's index below √ε∞.", "check_against_measurements": {"summary": "Against measurements on deposited films, at their measured densities, this method's mean error, and its root-mean-square error in a change, were: Young's modulus 15% high and 31% (9 cases, and 4 with no value); index 31% high and 76% (10 cases, and 7 with no value); dielectric constant κ 4% low and 23% (13 cases, and 1 with no value). Over amorphous materials of all sorts, they were 1% high and 2% for 50 bond lengths, and 1% high and 13% for 53 coordination numbers. The index did no better than predicting no change. No formation energy or thermal conductivity was compared.", "properties": {"Young's modulus": {"bar": "missed, with an error in a change of 31%, against a bar of 22% and 143% for predicting no change", "least_change_taken_as_resolved": "37%"}, "dielectric constant κ": {"bar": "missed, with an error in a change of 23%, against a bar of 15% and 40% for predicting no change", "least_change_taken_as_resolved": "27%"}, "mean bond length": {"bar": "missed, with an error in a change of 2.7% among films, against a bar of 2% and 22% for predicting no change", "least_change_taken_as_resolved": "4%"}, "mean coordination number": {"bar": "missed, with an error in a change of 13% (15% among films), against a bar of 10% and 69% for predicting no change", "least_change_taken_as_resolved": "17%"}}, "failed": {"refractive index": "an error in a change of 76%, against a bar of 3.5% and 18% for predicting no change"}}, "atoms_in_the_cell": {"C": 82, "H": 62}, "density_g_per_cm3": 1.752, "youngs_modulus_gpa": 114.301, "mean_coordination": 3.317, "mean_bond_length_angstrom": 1.459, "formation_energy_ev_per_atom": 0.135, "pressure_gpa": 4.952, "bulk_modulus_gpa": 88.035, "shear_modulus_gpa": 44.524, "hse06_gap_between_levels_at_gamma_ev": 0.227, "failures": ["It gave no response to a field. Its gap in r²SCAN is under 0.25 eV, which is too narrow for a finite field."], "structure_from_the_learned_potential": {"cubic_cell_side_angstrom": 9.976, "positions_angstrom": {"C": [[1.386, 4.305, 4.916], [1.808, 3.99, 6.348], [0.659, 5.6, 5.472], [8.275, 4.741, 5.703], [6.925, 4.772, 5.267], [8.216, 4.806, 8.122], [9.033, 8.878, 8.482], [1.309, 2.719, 8.32], [7.877, 8.222, 9.206], [1.179, 5.266, 6.89], [2.367, 0.656, 8.88], [2.861, 9.806, 9.945], [1.32, 6.863, 5.102], [5.399, 7.627, 2.846], [2.97, 0.629, 7.651], [5.419, 7.91, 6.565], [9.194, 5.587, 5.128], [2.246, 7.291, 6.053], [8.253, 3.812, 2.515], [4.109, 3.46, 1.309], [2.872, 9.073, 4.512], [7.328, 4.907, 0.457], [1.948, 2.808, 7.027], [6.894, 7.577, 2.942], [0.648, 1.529, 0.474], [7.415, 6.585, 3.793], [8.29, 3.874, 6.943], [6.475, 0.583, 1.907], [4.136, 9.763, 7.553], [6.841, 6.133, 0.204], [3.037, 8.401, 5.785], [6.391, 2.095, 7.582], [7.581, 6.894, 9.149], [7.167, 9.407, 1.354], [3.284, 0.393, 4.295], [4.848, 5.163, 8.514], [6.162, 3.798, 5.92], [8.064, 1.79, 9.414], [9.159, 8.193, 2.401], [7.016, 4.053, 1.623], [2.453, 1.451, 6.493], [2.394, 5.001, 0.511], [9.109, 0.322, 5.116], [6.936, 1.362, 8.616], [7.77, 8.376, 2.237], [6.32, 0.949, 3.182], [9.189, 2.712, 2.206], [1.093, 7.502, 3.888], [8.795, 6.495, 4.091], [3.456, 4.67, 1.309], [5.482, 6.688, 0.566], [9.624, 1.834, 3.142], [1.994, 6.51, 7.33], [9.799, 2.73, 0.838], [6.512, 5.717, 4.381], [3.471, 5.255, 3.699], [0.748, 0.98, 2.832], [3.448, 1.477, 5.305], [1.316, 0.851, 1.614], [1.115, 7.343, 8.292], [2.163, 4.492, 3.644], [8.696, 2.917, 9.78], [4.186, 8.748, 6.653], [8.43, 4.359, 9.526], [4.99, 9.73, 8.777], [3.965, 5.612, 2.319], [4.189, 9.426, 9.882], [6.52, 8.701, 5.898], [2.208, 9.751, 1.271], [1.404, 1.667, 9.169], [2.35, 8.648, 2.062], [6.339, 0.136, 9.048], [4.886, 6.524, 1.951], [2.064, 8.427, 3.461], [7.968, 6.112, 8.004], [0.059, 8.181, 7.58], [9.698, 7.336, 3.361], [6.922, 3.162, 6.87], [9.081, 1.722, 4.539], [4.555, 6.406, 9.338], [7.118, 9.23, 0.011], [4.204, 2.551, 0.204]], "H": [[6.03, 1.205, 1.146], [5.416, 1.771, 7.245], [9.34, 4.895, 9.854], [7.464, 8.164, 5.893], [4.661, 3.217, 2.207], [9.915, 0.732, 0.226], [9.633, 9.3, 9.297], [8.651, 9.755, 7.964], [5.22, 6.975, 6.048], [9.547, 7.617, 6.789], [5.511, 5.396, 7.688], [3.951, 4.714, 8.091], [4.649, 9.192, 0.851], [9.664, 2.351, 5.214], [5.341, 4.396, 9.096], [8.066, 2.108, 4.59], [2.764, 7.775, 1.564], [6.633, 3.086, 1.316], [1.476, 4.986, 2.948], [6.272, 4.543, 2.239], [3.32, 2.418, 4.767], [8.411, 0.951, 0.013], [7.907, 3.691, 3.531], [5.082, 8.585, 2.444], [5.781, 7.662, 7.559], [0.616, 3.591, 4.642], [0.142, 9.903, 5.226], [1.095, 0.348, 3.625], [5.78, 1.851, 3.435], [3.965, 1.544, 0.519], [4.194, 4.571, 4.158], [8.574, 9.588, 4.495], [0.405, 5.101, 7.631], [3.535, 6.396, 9.713], [6.261, 8.922, 4.872], [3.6, 2.828, 9.327], [0.641, 6.663, 9.005], [4.466, 1.508, 5.709], [2.903, 6.224, 7.832], [3.266, 0.73, 3.27], [9.12, 3.173, 7.042], [2.34, 3.511, 3.197], [0.487, 3.607, 0.811], [6.741, 0.401, 4.004], [8.833, 4.742, 2.509], [1.533, 0.965, 6.134], [5.24, 2.494, 9.824], [5.642, 7.755, 0.506], [5.112, 3.613, 5.76], [5.478, 5.797, 4.153], [1.754, 8.014, 8.868], [7.924, 6.593, 7.044], [0.668, 3.541, 8.588], [4.583, 7.275, 8.698], [4.949, 7.577, 3.833], [3.419, 6.12, 4.354], [8.658, 0.336, 6.103], [9.832, 8.823, 1.843], [0.595, 8.981, 7.07], [2.094, 4.358, 9.678], [1.839, 5.91, 0.689], [6.665, 9.643, 6.422]]}}, "structure_relaxed_by_dft": {"cubic_cell_side_angstrom": 9.976, "positions_angstrom": {"C": [[1.402, 4.297, 4.926], [1.823, 3.966, 6.367], [0.661, 5.58, 5.484], [8.273, 4.738, 5.7], [6.926, 4.777, 5.26], [8.216, 4.804, 8.123], [9.025, 8.87, 8.471], [1.294, 2.675, 8.332], [7.877, 8.219, 9.223], [1.179, 5.236, 6.905], [2.324, 0.588, 8.87], [2.871, 9.784, 9.956], [1.326, 6.847, 5.112], [5.402, 7.631, 2.85], [2.937, 0.574, 7.655], [5.453, 7.926, 6.511], [9.201, 5.578, 5.128], [2.249, 7.274, 6.072], [8.268, 3.816, 2.52], [4.135, 3.52, 1.195], [2.894, 9.031, 4.521], [7.322, 4.898, 0.469], [1.93, 2.767, 7.03], [6.904, 7.589, 2.941], [0.631, 1.494, 0.493], [7.423, 6.59, 3.787], [8.281, 3.866, 6.943], [6.455, 0.61, 1.91], [4.136, 9.74, 7.565], [6.828, 6.123, 0.218], [3.041, 8.385, 5.802], [6.378, 2.099, 7.583], [7.577, 6.896, 9.168], [7.173, 9.441, 1.37], [3.397, 0.347, 4.31], [4.801, 5.162, 8.515], [6.15, 3.803, 5.918], [8.088, 1.781, 9.37], [9.171, 8.22, 2.422], [7.026, 4.038, 1.638], [2.428, 1.414, 6.486], [2.317, 5.033, 0.563], [9.131, 0.317, 5.096], [6.953, 1.356, 8.587], [7.777, 8.411, 2.258], [6.325, 1.006, 3.181], [9.205, 2.713, 2.217], [1.099, 7.486, 3.895], [8.805, 6.484, 4.084], [3.432, 4.699, 1.293], [5.475, 6.693, 0.571], [9.684, 1.879, 3.171], [1.993, 6.488, 7.345], [9.8, 2.716, 0.841], [6.515, 5.716, 4.368], [3.476, 5.236, 3.7], [0.855, 1.074, 2.878], [3.435, 1.472, 5.311], [1.372, 0.896, 1.643], [1.096, 7.325, 8.297], [2.154, 4.489, 3.641], [8.693, 2.909, 9.782], [4.211, 8.753, 6.649], [8.424, 4.352, 9.53], [5.004, 9.726, 8.793], [3.953, 5.622, 2.325], [4.199, 9.405, 9.901], [6.57, 8.734, 5.892], [2.236, 9.763, 1.294], [1.357, 1.607, 9.167], [2.362, 8.66, 2.074], [6.344, 0.133, 9.051], [4.879, 6.529, 1.957], [2.069, 8.425, 3.486], [7.949, 6.107, 8.011], [0.036, 8.146, 7.566], [9.71, 7.326, 3.352], [6.91, 3.167, 6.865], [9.132, 1.741, 4.568], [4.561, 6.43, 9.322], [7.127, 9.244, 0.029], [4.047, 2.555, 0.134]], "H": [[5.971, 1.207, 1.144], [5.397, 1.78, 7.246], [9.341, 4.881, 9.855], [7.521, 8.199, 5.912], [4.793, 3.284, 2.021], [9.886, 0.674, 0.325], [9.649, 9.294, 9.272], [8.646, 9.745, 7.937], [5.248, 7.014, 5.949], [9.514, 7.561, 6.791], [5.38, 5.385, 7.619], [3.879, 4.677, 8.191], [4.666, 9.215, 0.877], [9.724, 2.326, 5.278], [5.379, 4.423, 9.066], [8.121, 2.147, 4.624], [2.809, 7.787, 1.597], [6.657, 3.065, 1.32], [1.452, 5.008, 2.973], [6.277, 4.522, 2.258], [3.235, 2.388, 4.743], [8.47, 0.925, 9.896], [7.928, 3.711, 3.542], [5.078, 8.59, 2.446], [5.801, 7.618, 7.498], [0.629, 3.575, 4.667], [0.155, 9.857, 5.142], [1.268, 0.517, 3.698], [5.782, 1.915, 3.425], [3.595, 1.644, 0.54], [4.2, 4.518, 4.115], [8.536, 9.623, 4.479], [0.407, 5.067, 7.651], [3.531, 6.507, 9.665], [6.342, 8.968, 4.857], [3.473, 2.896, 9.259], [0.62, 6.645, 9.012], [4.449, 1.603, 5.71], [2.901, 6.217, 7.861], [3.508, 0.666, 3.278], [9.108, 3.158, 7.045], [2.31, 3.514, 3.164], [0.492, 3.599, 0.797], [6.772, 0.481, 4.009], [8.859, 4.743, 2.49], [1.524, 0.904, 6.105], [5.036, 2.249, 9.757], [5.649, 7.759, 0.522], [5.097, 3.619, 5.754], [5.481, 5.78, 4.126], [1.725, 8.009, 8.877], [7.85, 6.58, 7.047], [0.687, 3.519, 8.623], [4.681, 7.291, 8.676], [4.961, 7.587, 3.846], [3.448, 6.075, 4.397], [8.727, 0.315, 6.108], [9.844, 8.885, 1.896], [0.565, 8.939, 7.029], [2.001, 4.435, 9.697], [1.769, 5.944, 0.783], [6.693, 9.673, 6.433]]}}, "run_times": ["melt and quenches on learned NEPs in LAMMPS, and an anneal on PET-MAD-S 1.6, 6 runs (144 to 145 atoms): 8,722 to 12,183 s each on 4 vCPUs (AMD EPYC).", "r²SCAN+rVV10 relaxation in VASP, 6 runs (144 to 145 atoms): 412 to 613 s each on 16 vCPUs (Intel Xeon).", "r²SCAN response to a field in VASP, with no result, 3 runs: 65 to 76 s each on 16 vCPUs (AMD EPYC).", "r²SCAN+rVV10 elastic constants in VASP, 6 runs (144 to 145 atoms): 716 to 1,958 s each on 16 vCPUs (AMD EPYC, Intel Xeon).", "HSE06 levels in VASP, 4 runs (144 atoms): 123 to 613 s each on 16 vCPUs (AMD EPYC, Intel Xeon).", "r²SCAN optical spectrum in VASP, 4 runs (144 atoms): 436 to 623 s each on 16 vCPUs (AMD EPYC, Intel Xeon).", "r²SCAN response to a field in VASP (144 atoms): 1,481 s on 16 vCPUs (Intel Xeon).", "r²SCAN+rVV10 force constants in VASP (144 atoms): 812 s on 16 vCPUs (AMD EPYC)."]}